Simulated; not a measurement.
{"formula": "Rh2CuZn", "space_group": "Cm", "property": "relaxed structure and formation energy", "method": {"name": "r²SCAN", "program": "dft", "known_error": "On alloys and other crystals with few anions or none in our tests, it missed measured formation enthalpies by 0.05 eV per atom and volumes by 1.5% on average. Its competing phases and elements may have used any of our builds. Put on one zero, their energies agreed within 0.13 meV per atom in nine of ten, but about one magnetic run in fifty ended in another state."}, "notes": ["A learned potential took the relaxation's first steps, and DFT finished it. No distortion of lower symmetry was looked for, except any that an order of spins or orbitals brings, so the crystal may be unstable against one.", "The hull is built from a list of measured and predicted phases of these elements, in the same method. Most of those were relaxed by a learned potential and then loosely by DFT, which in a few left the potential's cell as it was.", "In our tests the cohesive energies of 22 transition metals missed by 0.4 eV per atom on average, and a compound carries its elements' errors in proportion.", "The states at the Fermi level are averaged over about 0.1 eV.", "A label such as Rh1 counts that element's sites, in the structure's order.", "The formation energy is relative to fcc Rh, fcc Cu and hcp Zn.", "Our list of phases has no other structure of this formula, so none was compared."], "structure": {"cell": {"a": 8.778, "b": 2.741, "c": 4.465, "beta": 101.64}, "sites": [["Rh", "2a", 0, 0, 0], ["Rh", "2a", 0.2529, 0, 0.769], ["Cu", "2a", 0.5015, 0, 0.5016], ["Zn", "2a", 0.7515, 0, 0.273]], "relaxed_in": "r²SCAN", "before_relaxation": {"source": "a calculated one from the Alexandria database", "space_group": "Cm", "cell": {"a": 8.878, "b": 2.76, "c": 4.557, "beta": 100.98}, "sites": [["Rh", "2a", 0, 0, 0], ["Rh", "2a", 0.2529, 0, 0.7666], ["Cu", "2a", 0.502, 0, 0.5017], ["Zn", "2a", 0.7513, 0, 0.2709]]}}, "values": {"formation_energy_eV_per_atom": -0.133, "energy_above_hull_meV_per_atom": 85, "cohesive_energy_eV_per_atom": 4.2, "band_gap_eV": 0.0, "states_at_fermi_level_per_eV_per_atom": 0.9, "unenhanced_sommerfeld_coefficient_mJ_per_K2_per_mol_of_atoms": 2.12, "density_g_per_cm3": 10.56, "volume_Å3_per_atom": 13.16, "magnetic_order": "none", "dimensions_of_bonding": 3, "is_polar": true, "nearest_neighbours_Å": {"Cu–Zn": 2.6, "Rh–Rh": 2.6}, "neighbours": {"Rh1": "5 Rh (2 at 2.60, 1 at 2.63 and 2 at 2.74 Å), 4 Cu at 2.62 Å and 3 Zn (2 at 2.67 and 1 at 2.71 Å) [cuboctahedron]", "Rh2": "5 Rh (2 at 2.60, 1 at 2.63 and 2 at 2.74 Å), 4 Zn (2 at 2.60 and 2 at 2.64 Å) and 3 Cu (2 at 2.67 and 1 at 2.69 Å) [cuboctahedron]", "Cu": "3 Zn (1 at 2.60 and 2 at 2.61 Å), 7 Rh (4 at 2.62, 2 at 2.67 and 1 at 2.69 Å) and 2 Cu at 2.74 Å [cuboctahedron]", "Zn": "3 Cu (1 at 2.60 and 2 at 2.61 Å), 7 Rh at 2.60 to 2.71 Å and 2 Zn at 2.74 Å [cuboctahedron]"}, "lowest_mixture_of_other_formulas": [{"formula": "RhZn", "space_group": "Pm-3m", "share_of_atoms": 0.5, "formation_energy_eV_per_atom": -0.436, "structure_is_from": "the Materials Project"}, {"formula": "Cu", "share_of_atoms": 0.25}, {"formula": "Rh", "share_of_atoms": 0.25}], "energy_above_that_mixture_meV_per_atom": 85}, "notes_on_the_results": {"notes": ["No lower state came from starting with parallel or opposed spins."]}, "run_times": {"relaxation_and_ground_state": ["The learned potential PET-MAD, first guess at the structure, which DFT may not use (4 atoms): 16 s on 4 vCPUs (AMD EPYC).", "r²SCAN single point, 8 runs: from 10 s (4 atoms, 160 k-points, spin-polarised) to 55 s (8 atoms, 320 k-points, spin-polarised, light settings) on 4 vCPUs (Intel Xeon), summing to 4.6 min.", "r²SCAN single point, 2 runs (8 atoms, 320 k-points, spin-polarised, light settings): 18 to 19 s each on 16 vCPUs (Intel Xeon).", "r²SCAN relaxation, 2 runs (4 atoms): 6 s (756 k-points, 6 steps) and 68 s (4,320 k-points, 5 steps) on 16 vCPUs.", "r²SCAN single point with band energies (4 atoms, 972 k-points, bands at 1,059 k-points): 15 s on 16 vCPUs (Intel Xeon).", "Together these used 53 vCPU-minutes."]}}